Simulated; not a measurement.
{"formula": "YMgSc4Se8", "space_group": "R3m", "property": "plasma frequency and Fermi velocity", "method": {"name": "r²SCAN+rVV10", "program": "The DFT code and BoltzTraP2 26.3.1", "known_error": "In our tests on 28 metals, its plasma frequencies missed the measured ones by 13% in the median and were mostly too high, most of all in the magnets Fe and FeSn, at 1.7 and 2.6 times the measured."}, "notes": ["BoltzTraP2 interpolated the bands from 80 irreducible k-points. The sums over the Fermi surface are at 300 K, without spin–orbit coupling. The plasma frequency is Drude's, unscreened. All electrons are taken to have one mean free path λ, which isn't calculated. Correlations that make electrons heavier are left out."], "values": {"plasma_frequency_eV": 1.84, "rms_fermi_velocity_1e5_m_per_s": 2.83, "resistivity_times_mean_free_path_1e-16_ohm_m2": 42.3, "lowest_plasma_frequency_eV": 1.8, "highest_plasma_frequency_eV": 1.86, "resistivity_times_mean_free_path_along_best_axis_1e-16_ohm_m2": 41.6, "resistivity_times_mean_free_path_along_worst_axis_1e-16_ohm_m2": 43.8}, "structure": {"cell": {"a": 7.923, "c": 19.74}, "sites": [["Y", "3a", 0, 0, 0], ["Mg", "3a", 0, 0, 0.3722], ["Sc", "3a", 0, 0, 0.6261], ["Sc", "9b", 0.1701, 0.8299, 0.8311], ["Se", "3a", 0, 0, 0.2418], ["Se", "3a", 0, 0, 0.7573], ["Se", "9b", 0.1613, 0.8387, 0.0877], ["Se", "9b", 0.1722, 0.8278, 0.5756]], "relaxed_in": "r²SCAN+rVV10", "starting_structure": "a calculated one from the Alexandria database"}, "ground_state": {"method": "r²SCAN+rVV10", "program": "dft", "energy_above_hull_meV_per_atom": 85, "magnetic_order": "none"}, "notes_on_the_results": {"notes": ["The plasma frequency is 1.86 eV in the ab plane and 1.80 along c, with a root mean square of 1.84. On their own k-mesh, these sums have 0.41 states per eV and atom at the Fermi level.", "The resistivity times λ is 41.6 × 10⁻¹⁶ Ω m² in the ab plane and 43.8 along c, with a harmonic mean of 42.3.", "The remaining notes are on the crystal's structure and ground state.", "The ground state's Fermi level lies about 0.4 eV above a gap of about 1.9 eV, with 1 electron between them for every 14 atoms."]}, "run_times": {"this_property": ["r²SCAN+rVV10 single point with band energies, 3 runs (14 atoms, 5×5×5 k-mesh): from 18 s (bands at 32 k-points) to 58 s (bands at 320 k-points) on 16 vCPUs (Intel Xeon), summing to 95 s.", "BoltzTraP2, band interpolation and Boltzmann transport, 2 runs (14 atoms): 2 s (5 bands, 32 irreducible k-points) and 2 s (4 bands, 80 irreducible k-points) on 4 vCPUs (AMD EPYC).", "Together these used 26 vCPU-minutes."]}}